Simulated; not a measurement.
{"formula": "Al2SiO5", "space_group": "P-1", "property": "point defect", "of": {"defect": "Mg on Al's site", "site": ["Al", "2i", 0.4504, 0.7028, 0.6988]}, "method": {"name": "DD-RSH-CAM supercell at one k-point, with the atoms relaxed from where r²SCAN left them after a search in PBEsol (or, for a state with two separate holes, where PBEsol+U then moved them), and corrected for its size, with r²SCAN's changes of energy in a larger supercell of 224 atoms", "program": "VASP 6.6.1, with our DFT code for the band gap and the permittivities, and pydefect 0.10.1 for the correction", "known_error": "Four deep acceptors' levels were 0.4 to 1.2 eV deeper than measured; those tests had no larger supercell and no relaxation in the hybrid. No level for a second hole on a separate O was checked against measurement."}, "notes": ["The remaining notes are on the crystal's structure and ground state.", "The gap in r²SCAN is typically 20 to 30% too narrow, by our tests."], "values": {"host_band_gap_eV": 9.99, "stable_charges": [1, 0, -1], "further_charges_may_be_stable": true, "transition_levels": [{"charges": "+1/0", "above_valence_band_eV": 1.69, "below_conduction_band_eV": 8.3}, {"charges": "0/-1", "above_valence_band_eV": 2.25, "below_conduction_band_eV": 7.74}], "capture_of_a_carrier": {"charge_before": 0, "captures": "electron", "zero_phonon_line_eV": 7.74, "relaxation_energy_eV": 1.8, "mean_phonon_energy_meV": 84, "huang_rhys_factor": 21.5, "classical_barrier_to_nonradiative_capture_eV": 4.88, "emission_peak_if_radiative_eV": 5.93, "emission_width_at_300_K_eV": 0.95}}, "structure": {"cell": {"a": 5.572, "b": 7.126, "c": 7.851, "alpha": 74, "beta": 89.98, "gamma": 78.88}, "sites": [["Al", "2i", 0.042, 0.3246, 0.296], ["Al", "2i", 0.1405, 0.9004, 0.3864], ["Al", "2i", 0.3357, 0.1115, 0.083], ["Al", "2i", 0.4504, 0.7028, 0.6988], ["Si", "2i", 0.2065, 0.7037, 0.065], ["Si", "2i", 0.3106, 0.2912, 0.6684], ["O", "2i", 0.0344, 0.2911, 0.0533], ["O", "2i", 0.0711, 0.2823, 0.5547], ["O", "2i", 0.1392, 0.8785, 0.6307], ["O", "2i", 0.1669, 0.8914, 0.1524], ["O", "2i", 0.2558, 0.4983, 0.2309], ["O", "2i", 0.2555, 0.501, 0.7249], ["O", "2i", 0.3192, 0.1223, 0.3151], ["O", "2i", 0.3711, 0.1094, 0.8532], ["O", "2i", 0.4352, 0.7167, 0.9354], ["O", "2i", 0.4549, 0.7249, 0.4546]], "relaxed_in": "r²SCAN", "starting_structure": "a measured one from the Crystallography Open Database"}, "ground_state": {"method": "r²SCAN", "program": "our DFT code", "energy_above_hull_meV_per_atom": 0, "magnetic_order": "none"}, "notes_on_the_results": {"notes": ["Charges from +1 to −1 were calculated, in a supercell of 96 atoms whose images lie 9.6 Å apart. There, at one mean-value k-point, away from Γ, VASP relaxed 81 defect structures with PBEsol, and then, with r²SCAN, the best at each charge that the defect held. A relaxation stops, often at its first step in the second functional, once it is predicted to gain under 4 meV more in the first or 8 meV in the second, and that gain is counted. One that runs out of steps may have up to 50 meV left. The size correction (after Kumagai and Oba) uses a static permittivity of 7.7 to 8.3 by axis. Each of three sites of Al had its own search through the charges. The numbers here are for the site Al4, on which the defect costs least in r²SCAN, to within 0.05 eV, at a charge of 0. Of the four sites that Al has, only three were calculated.", "VASP then relaxed the perfect cell and four of the defect's structures in DD-RSH-CAM, on the same lattice. The perfect cell's atoms moved by up to 0.03 Å, which gained 0.23 eV, and the defect's structures were given the same moves beforehand. The valence-band top is the perfect cell's highest level, moved by r²SCAN's step from its k-point to the true top. The gap of 9.99 eV is DD-RSH-CAM's by our DFT code on r²SCAN's structure, plus the 0.05 eV by which relaxing widened it at the cell's k-point. DD-RSH-CAM's share of exact exchange falls from 100% at short range to 34% at long range, which is the inverse of the crystal's electronic permittivity, and is half way between at 0.3 Å.", "With r²SCAN, VASP also relaxed the states that are stable or nearly so in a larger supercell, of 224 atoms whose images lie 13.2 Å apart, and corrected them likewise. That changed their energies by +0.01 eV at 0 and +0.02 eV at −1. DD-RSH-CAM wasn't run in that cell, and its energies at those charges are given the same changes.", "At a charge of +1, DD-RSH-CAM was also run on a state with two holes on separate O atoms and parallel spins, which PBEsol and r²SCAN seldom keep. For its structure, VASP relaxed the state at a charge of 0 in PBEsol with a Hubbard U of 7 eV on O's 2p shell. It then started a second hole on each of three likely O atoms nearby, in turn, and kept the lowest result. The atoms' moves as that hole settled were added to the structure that the hybrid has at 0, and the hybrid relaxed them from there. No energy here includes the U. That state takes the same change from the larger supercell as the state at a charge of 0. With its holes 2.6 Å apart, and 2.0 and 2.1 Å from the defect, it lies 0.25 eV below the search's own state at a charge of +1, and so is the one that counts. The search's state has no spin, and holds both holes in an O–O bond of 1.46 Å, a peroxide. The search may have missed a peroxide on another pair of O atoms that is lower than either state. That would put the second hole's level further above the valence-band top, and could leave the charge between the two levels unstable. The separate holes were calculated on no other pair of O atoms, nor with opposed spins, so a state with two holes may lie lower than any here. Nor was a third hole started on a further O, which might add a level.", "As the Fermi level rises through the gap, the defect's charge goes from +1 to 0, then −1. (+1/0) lies 1.69 eV above the valence-band top and 8.30 eV below the conduction-band bottom. (0/−1) lies 2.25 eV above the valence-band top and 7.74 eV below the conduction-band bottom.", "Counting from the valence-band top, the study from r²SCAN's energies, in HSE06's gap of 7.7 eV, has (0/−1) at 1.49 eV. That puts (0/−1) 6.21 eV below HSE06's conduction-band bottom. That study's energy at a charge of 0 isn't plain r²SCAN's, whose self-interaction tends to spread a carrier. The trapped hole's energy is taken from its orbital, as calculated in the same structure without that carrier.", "At a charge of −1, it has 6 O at 1.99 to 2.07 Å, where Al had 6 O at 1.88 to 1.94 Å. At a charge of 0, with one unpaired electron and 86% of the atoms' spin on one O, it has 6 O at 1.93 to 2.09 Å, where Al had 6 O at 1.88 to 1.94 Å. At a charge of +1, with two unpaired electrons and 83% of the atoms' spin on two O, it has 6 O at 1.93 to 2.25 Å, where Al had 6 O at 1.88 to 1.94 Å.", "The defect's own relaxation in DD-RSH-CAM gained 0.01 eV at +1, 0.04 eV at 0 and 0.02 eV at −1. With self-interaction taken out, the study in r²SCAN traps a hole 1.49 eV from the valence-band top, at a charge of 0. Methods can differ by half an eV or more on such a carrier, even on one structure.", "At a charge of 0 the defect can capture an electron from the conduction-band bottom, which frees 7.74 eV. The atoms then move, by 1.8 amu^½ Å in mass-weighted distance, and give 1.80 eV to phonons, so the emission peaks at 5.93 eV. Of that relaxation, 0.43 eV is the correction for the cell's size, mostly for the ions' polarisation beyond it. The motion and its forces are only those within the cell. By the forces that set off that motion, the phonons' mean energy is 84 meV, and so the Huang–Rhys factor is 21. That makes the band 0.92 eV wide at half its height in the cold, and 0.95 eV at 300 K. The two states' parabolas cross 4.9 eV up, which is the classical barrier to capture without light. Any error in DD-RSH-CAM's gap passes into these energies. Stiff modes rule the phonons' mean energy, so the Huang–Rhys factor is a lower bound. This hybrid's light wasn't checked against measurement.", "The levels on the other sites are only for information, and are from r²SCAN's energies in the first supercell, counted from HSE06's valence-band top. On Al1 it costs 0.20 eV more in mid-gap, and has (0/−1) at 1.71 eV. On Al3 it costs 0.31 eV more in mid-gap, and has (0/−1) at 1.70 eV.", "Except in the state with two separate holes, each charge's spin was chosen at a k-point that splits degenerate levels, and in PBEsol unless another came close there, so a higher one may be the true one. Only the nearest neighbours are listed, so longer bonds may be left out. An element's sites are numbered in the order in which the structure lists them.", "In the study in r²SCAN, the defect traps its first hole 0.69 eV more deeply than the perfect crystal does, and in the hybrid it binds its second 0.56 eV less deeply than its first. So the last hole at a charge of +1 may be bound hardly more deeply, if at all, than one that traps itself in the perfect crystal: it may belong or pass to the host, and that charge may not be stable. In our tests on nine oxides of Zn, Cd or main-group metals, DD-RSH-CAM's gap was always wider than the measured one, by 0.7 eV on average. So this gap may be too wide, and levels may lie nearer one edge or both than is given."]}, "run_times": {"this_property": ["Our DFT code, r²SCAN DFPT permittivity and Born charges with their ground state (32 atoms, 36 k-points, further k-points of its own for the field's response): 20 s on 16 vCPUs (AMD EPYC).", "Our DFT code, RPA@r²SCAN dielectric matrix at one q-point with its ground state (32 atoms, 2 k-points, 1,225 empty bands, 150 eV screening cutoff): 26 s on 16 vCPUs (AMD EPYC).", "Our DFT code, DD-RSH-CAM single point (32 atoms, 24 k-points): 87 s on 16 vCPUs (AMD EPYC).", "Our DFT code, DD-RSH-CAM's screened stand-in single point with band energies (32 atoms, 24 k-points, bands at 5 k-points): 2.0 min on 16 vCPUs (AMD EPYC).", "Our DFT code, r²SCAN single point (32 atoms, 36 k-points): 6 s on 16 vCPUs (AMD EPYC).", "Our DFT code, HSE06 single point with band energies (32 atoms, 24 k-points, bands at 5 k-points): 2.2 min on 16 vCPUs (AMD EPYC).", "Our DFT code, r²SCAN single point with band energies (32 atoms, 72 k-points, bands at 4 k-points): 13 s on 16 vCPUs (AMD EPYC).", "Our DFT code, r²SCAN DFPT Γ-point phonons, permittivity and Born charges with their ground state (32 atoms, 36 k-points, further k-points of its own for the field's response): 88 s on 16 vCPUs (AMD EPYC).", "pydefect, finite-size charge corrections, 110 runs: 2 to 4 s each on 4 vCPUs, summing to 4.6 min.", "Its runs, timed or not, include those on the perfect crystal, and the semilocal search for the defect's structures."]}}